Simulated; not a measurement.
{"formula": "Sc3SiSe2", "space_group": "Immm", "property": "orbital make-up of the electronic states", "method": {"name": "r²SCAN, with Löwdin's projections of the states", "program": "our DFT code", "known_error": "In our tests on 61 crystals, our DFT code and VASP agreed within 0.05 eV on a centre and 1 point on a share nine times in ten, but another choice of orbitals often changes a share by 10 to 60% of itself, and typically moves a centre by 0.1 eV, or by 0.3 for an early metal's d and 0.7 for a metal's p."}, "notes": ["Our DFT code projects the states on free atoms' orbitals, made orthogonal by Löwdin's method, and our own script averages over energy, so counts and shares are approximate.", "A shell's centre is the mean energy of the middle 80% of its filled states, over all its element's atoms, and its marks are the means around their 10% and 90% points. Its count includes its share of the bonds, so a formally empty shell has one too.", "Energies are from the Fermi level, and states are counted down to −17 eV. A shell may have gaps between its marks, so its centre is a mean and needn't be a level. Weight in a distant band can pull a mark far out, and the centre too.", "Densities of states are of both spins, and are converged to about 5%, except beside narrow peaks and in dips. Those at the Fermi level are averaged over about 0.1 eV, so beside a steep edge they take in its tail.", "The rest of the states lies in shells that aren't named, such as most elements' outer s, or in no orbital, as between the atoms. Most metals' empty p shells aren't projected on, so their neighbours' counts and shares take in part of that weight.", "The d shell of Sc is wide enough to take in part of the neighbours' states, so its weight in the filled states and at the Fermi level can be too high.", "These states are calculated without spin–orbit coupling, which would split Se 4p."], "values": {"filled_shells": {"Sc 3d": {"electrons_per_atom": 1.9, "centre_eV": -3.02, "lower_mark_eV": null, "upper_mark_eV": -0.6}, "Si 3p": {"electrons_per_atom": 3.4, "centre_eV": -2.19, "lower_mark_eV": -4.5, "upper_mark_eV": -1.4}, "Se 4p": {"electrons_per_atom": 4.8, "centre_eV": -4.78, "lower_mark_eV": -6.0, "upper_mark_eV": -3.5}}, "states_at_the_fermi_level_per_eV_per_atom": 0.32, "mean_states_per_eV_per_atom_in_ranges_from_the_fermi_level": {"−1.5 to 0 eV": 0.2, "−0.3 to 0 eV": 0.26, "0 to 0.3 eV": 0.4, "0 to 1.5 eV": 0.76}, "shares_at_the_fermi_level_percent": {"Sc 3d": 84, "Se 4p": 5, "Si 3p": 5, "the rest": 6}, "states_at_the_fermi_level_per_eV_per_atom_of_its_element": {"Sc 3d": 0.53, "Si 3p": 0.093, "Se 4p": 0.051}}, "structure": {"cell": {"a": 3.857, "b": 5.446, "c": 11.713}, "sites": [["Sc", "2a", 0, 0, 0], ["Sc", "4i", 0, 0, 0.3441], ["Si", "2d", 0.5, 0, 0.5], ["Se", "4j", 0.5, 0, 0.1694]], "relaxed_in": "r²SCAN", "starting_structure": "a calculated one from the Alexandria database"}, "ground_state": {"method": "r²SCAN", "program": "our DFT code", "energy_above_hull_meV_per_atom": 0, "magnetic_order": "none"}, "notes_on_the_results": {"notes": ["Part of Sc 3d lies far down, among the s bands, which pull its lower mark down to −7.6 eV, so that isn't given as a value.", "Within 1.5 eV of the Fermi level the density of states, per eV and atom and averaged over about 0.1 eV, is highest (1.46) at the upper end of that range. Within 1.5 eV of the Fermi level it is lowest (0.12) at −0.80 eV."]}, "run_times": {"this_property": ["Our DFT code, r²SCAN single point with density of states (6 atoms, 10×10×10 k-mesh, 18×18×18 k-mesh for the density of states): 22 s on 16 vCPUs (AMD EPYC)."]}}